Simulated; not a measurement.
{"formula": "YPt4In4", "space_group": "P6_3/mmc", "property": "electric field gradients and quadrupole couplings", "method": {"name": "r²SCAN", "program": "dft", "known_error": "These runs use's own PAW data, which differ from the ground state's."}, "notes": ["The gradients are for atoms at rest. Vzz is the tensor's principal value of largest size. A coupling is the size of eQVzz/h, for the isotope's tabulated quadrupole moment Q (Stone, IAEA, INDC(NDS)-0833, 2021). A site's number counts its element's sites in the structure's order.", "Spin–orbit coupling is left out, which can move the gradients at and beside Pt and In. In our tests it moved some heavy elements' by next to nothing, and Bi's in Bi₂Se₃ by over half.", "At Y, In1 and In2, a coarser mesh of k-points may change the gradient by up to a quarter, or by 0.04 × 10²¹ V/m² where it is small."], "caution": "Some of these results are doubtful; see the notes after them.", "values": {"sites": {"Y": {"Vzz_1e21_V_per_m2": -2.64, "asymmetry": 0.0}, "Pt1": {"Vzz_1e21_V_per_m2": -4.62, "asymmetry": 0.0, "Vzz_axis": "along c (towards a neighbouring In)"}, "Pt2": {"Vzz_1e21_V_per_m2": -13.3, "asymmetry": 0.0, "Vzz_axis": "along c (along its bonds to In and Pt)"}, "In1": {"Vzz_1e21_V_per_m2": 20.7, "asymmetry": 0.0, "isotope": "115In", "quadrupole_coupling_size_MHz": 387, "highest_NQR_line_MHz": 64.4}, "In2": {"Vzz_1e21_V_per_m2": -13.4, "asymmetry": 0.0, "isotope": "115In", "quadrupole_coupling_size_MHz": 250, "highest_NQR_line_MHz": 41.7}}}, "structure": {"cell": {"a": 4.567, "c": 20.069}, "sites": [["Y", "2c", "1/3", "2/3", 0.25], ["Pt", "4f", "1/3", "2/3", 0.0946], ["Pt", "4f", "1/3", "2/3", 0.6799], ["In", "4e", 0, 0, 0.1414], ["In", "4f", "1/3", "2/3", 0.5417]], "relaxed_in": "r²SCAN", "starting_structure": "a calculated one from the Materials Cloud three-dimensional crystals database, as copied in the data set Massive Atomic Diversity"}, "ground_state": {"method": "r²SCAN", "program": "dft", "energy_above_hull_meV_per_atom": 0, "magnetic_order": "none"}, "notes_on_the_results": {"notes": ["At Pt1, a coarser mesh of k-points changes the gradient by 14%.", "By Löwdin's projections in the DFT code, Pt1's d orbitals hold 9.12 electrons, and dxy + dx²−y² − (dxz + dyz)/2 − dz² is −0.01, with z along the axis of Vzz; Pt2's d orbitals hold 9.07 electrons, and dxy + dx²−y² − (dxz + dyz)/2 − dz² is +0.02, with z along the axis of Vzz. These counts move charge from anions to cations, so they compare only between sites with like neighbours, and to about 0.03 electron. A positive imbalance makes Vzz more positive, but uneven p orbitals, which aren't counted, often outweigh it.", "The gradient at Pt1 and Pt2 is what is left of large parts that cancel.", "We haven't compared a gradient at Pt1 and Pt2 with measurement, so the known error doesn't cover it."]}, "run_times": {"this_property": ["r²SCAN single point with electric field gradients (18 atoms, 784 k-points): 69 s on 4 vCPUs (Intel Xeon).", "r²SCAN single point with electric field gradients on a coarser k-mesh as a check (18 atoms, 363 k-points): 32 s on 4 vCPUs (Intel Xeon).", "r²SCAN single point (18 atoms, 363 k-points): 17 s on 16 vCPUs (AMD EPYC).", "Together these used 11 vCPU-minutes."]}}